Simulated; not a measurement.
{"formula": "SrLa2Zn", "space_group": "P4mm", "property": "Bader charges", "method": {"name": "r²SCAN, with Bader's analysis of the density", "program": "our DFT code", "known_error": "In our tests on over 100 crystals, our DFT code's and VASP's mean charges of an element differed by 0.01 e in the median, and by about 0.3 e at most, in perchlorates, where our DFT code's match a calculation with all the electrons."}, "notes": ["Sites are numbered by element in the order of the structure's list, and are given only where an element's atoms differ by 0.05 e or more.", "A Bader charge is not an oxidation state: in a salt it's usually smaller, and in an alloy it also counts how the atoms share the space.", "Our own script averages the atoms' charges, and gives any maximum of the density on a bond between two like atoms of a non-metal or metalloid to those atoms."], "caution": "Some of these results are doubtful; see the notes after them.", "structure": {"cell": {"a": 3.826, "c": 9.621}, "sites": [["Sr", "1a", 0, 0, 0], ["La", "1a", 0, 0, 0.3892], ["La", "1b", 0.5, 0.5, 0.6581], ["Zn", "1b", 0.5, 0.5, 0.2109]], "relaxed_in": "r²SCAN", "starting_structure": "a calculated one from the Alexandria database"}, "values": {"mean_charges_e": null}, "ground_state": {"method": "r²SCAN", "program": "our DFT code", "energy_above_hull_meV_per_atom": 82, "magnetic_order": "antiferromagnetic", "kind_of_order_is_decided_in_this_method": false}, "notes_on_the_results": {"notes": ["A run for this analysis departs from the ground state's: a moment differs by 0.30 μB. So one of the two isn't converged, or they are in different states. For that reason its figures, which follow, don't count as the crystal's values.", "Bader charges, in e, as each element's mean: Sr +1.08, La +0.16 and Zn −1.39.", "Where an element's atoms differ, their charges by site are: La1 +0.60 and La2 −0.29.", "The atoms' regions have mean volumes, in Å³, of: Sr 26.0, La 40.2 and Zn 34.6.", "The remaining notes are on the crystal's structure and ground state.", "The magnetic order is undecided, since the lowest states are too close to rank with confidence. DFT often gives a metal weak moments that the real one lacks, so this one's may not be real.", "In its magnetic order, a distortion shifts atoms by up to 0.05 Å, which is averaged out in the structure that is given."]}, "run_times": {"this_property": ["Our DFT code, r²SCAN single point with Bader charges, 2 runs (16 atoms, 432 k-points, spin-polarised): 6.3 to 15 min each on 16 vCPUs."]}}